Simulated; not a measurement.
{"material": "amorphous As₃₀Ge₃₀Te₂₈Se₁₂", "family": "selector and phase-change alloys", "design": {"base": "Ge", "second": "Se", "second_percent": 12, "third": "As", "third_percent": 30, "fourth": "Te", "fourth_percent": 28}, "nominal_atomic_percent": {"As": 30.0, "Ge": 30.0, "Se": 12.0, "Te": 28.0}, "method": "A learned potential (a NEP) cooled 6 melts of about 100 atoms (starting temperature 1200 K) at 0.7 K/ps, under 0.3 GPa, and another, PET-MAD, annealed them. r²SCAN+rVV10 then relaxed each glass's atoms and volume at 0 K. The melts were cooled under a load, which was chosen to bring six trial glasses near their measured densities. So fast a quench leaves more disorder than a real glass has, and the composition may really crystallise or unmix. The cells were relaxed in r²SCAN+rVV10 at one k-point, without spin, first by VASP and then more tightly by our DFT code, which moved a cell's atoms by up to 0.45 Å. The density, the neighbours, the spectrum and HSE06's levels are our DFT code's, of the cells as it left them. The moduli, the formation energy and any dielectric constant are VASP's, of the cells as VASP had left them. A cell counts as relaxed if no force is over 0.15 eV/Å. A learned potential proposes how the ions follow a strain or a field, and directions in which it slides are pinned. That can leave one cell's modulus a fifth too high. The moduli are Voigt's averages, an upper bound. Neighbours are counted within 0.4 Å of the sum of their covalent radii but not across four-membered rings, and their means are over the atoms. The mean bond length averages each kind of bond's median. The formation energy is from the elements' crystals and molecules, whose runs had their own cutoff and k-meshes, with no correction. The electrons' responses are plain r²SCAN's. The spectrum is our DFT code's, of independent electrons on a 2×2×2 mesh, with the empty bands raised by HSE06's shift. Tauc's line is fitted where α is 100,000 to 400,000 per cm. The index is at 1550 nm, from that spectrum alone. The index leaves out the defects' absorption, below the Tauc gap or under 0.25 eV in r²SCAN. From that cut up to the foot of the range of Tauc's fit, or to 0.2 eV above the cut if that is higher, ε₂ is capped by a curve of Tauc's form, (1 − cut/E)², which is scaled to meet the spectrum there, so that ε₂ falls to zero with no step. That shape is a choice. The index's standard error holds the cut and the cap still. A nearly gapless cell's index can be a fifth from the others'. The gap between a cell's HSE06 levels is left out where its gap at Γ in r²SCAN+rVV10 is under 0.25 eV, as such a cell may have a lower state with spin. In plain r²SCAN the mean gap of the cells whose HSE06 gaps are given is 0.53 eV at Γ, but 0.40 eV on the spectrum's mesh, so a gap at Γ can overstate a cell's band gap.", "check_against_measurements": {"summary": "Against measurements on chalcogenide films and glasses, this method's mean error, and its root-mean-square error in a change, were: density 3% low and 4% (32 cases, and 1 with no value); Young's modulus 14% low and 20% (32 cases); index 7% high and 11% (18 cases); dielectric constant κ 4% high and 24% (8 cases, and 2 with no value); Tauc gap 22% low and 29% (27 cases). Over amorphous materials of all sorts, they were 1% high and 2% for 50 bond lengths, and 1% high and 13% for 53 coordination numbers. Between like materials the Tauc gap did no better than predicting no change. There were too few cases to judge dielectric constant κ. No formation energy or thermal conductivity was compared. The check didn't have the cap on the spectrum, or our DFT code's relaxation, spectra and levels, so the errors with those are untested.", "properties": {"density": {"bar": "met", "least_change_taken_as_resolved": "10%"}, "Young's modulus": {"bar": "missed, with an error in a change of 20%, against a bar of 13% and 44% for predicting no change", "least_change_taken_as_resolved": "22%"}, "refractive index": {"bar": "missed, with an error in a change of 11%, against a bar of 3.5% and 22% for predicting no change", "least_change_taken_as_resolved": "13%"}, "mean bond length": {"bar": "missed, with an error in a change of 2.7% among films, against a bar of 2% and 22% for predicting no change", "least_change_taken_as_resolved": "4%"}, "mean coordination number": {"bar": "missed, with an error in a change of 13% (15% among films), against a bar of 10% and 69% for predicting no change", "least_change_taken_as_resolved": "17%"}}, "failed": {"Tauc gap, between like materials": "an error in a change of 29%, against a bar of 9% and 24% for predicting no change"}}, "density_g_per_cm3": {"mean": 5.071, "standard_error": 0.042, "cells": 6}, "youngs_modulus_gpa": null, "refractive_index": {"mean": 3.879, "standard_error": 0.064, "cells": 6}, "static_dielectric_constant": {"mean": 22.09, "standard_error": 4.548, "cells": 2}, "tauc_gap_ev": {"mean": 0.727, "standard_error": 0.034, "cells": 6}, "mean_coordination": {"mean": 2.907, "standard_error": 0.004, "cells": 6}, "mean_bond_length_angstrom": {"mean": 2.535, "standard_error": 0.001, "cells": 6}, "formation_energy_ev_per_atom": {"mean": 0.029, "standard_error": 0.002, "cells": 6}, "reuss_lower_bound_on_youngs_modulus_gpa": null, "neighbours": {"As": {"As": {"number": 1.289, "median_distance_angstrom": 2.487}, "Ge": {"number": 1.189, "median_distance_angstrom": 2.485}, "Se": {"number": 0.061, "median_distance_angstrom": 2.387}, "Te": {"number": 0.511, "median_distance_angstrom": 2.633}}, "Ge": {"As": {"number": 1.189, "median_distance_angstrom": 2.485}, "Ge": {"number": 0.389, "median_distance_angstrom": 2.521}, "Se": {"number": 0.783, "median_distance_angstrom": 2.405}, "Te": {"number": 1.422, "median_distance_angstrom": 2.638}}, "Se": {"As": {"number": 0.153, "median_distance_angstrom": 2.387}, "Ge": {"number": 1.958, "median_distance_angstrom": 2.405}}, "Te": {"As": {"number": 0.548, "median_distance_angstrom": 2.633}, "Ge": {"number": 1.524, "median_distance_angstrom": 2.638}, "Te": {"number": 0.071, "median_distance_angstrom": 2.817}}}, "spectrum": {"note": "Near and below the gap it includes the defect states that so fast a quench leaves. There one cell's transition can dominate, and so coarse a mesh can exaggerate it.", "photon_energy_ev": [0.2, 0.7, 1.2, 1.7, 2.2, 2.7, 3.2, 3.7], "epsilon_2": [0.0, 2.344, 4.759, 7.79, 10.422, 12.044, 12.823, 13.127]}, "each_cells_hse06_gap_between_levels_at_gamma_ev": [0.594, null, 0.812, 0.783, 1.002, 0.789], "hse06_shift_of_the_spectrum_ev": 0.327, "each_cells_refractive_index": [3.936, 3.989, 3.837, 4.092, 3.718, 3.688], "notes_on_the_results": {"why_null": "Values of youngs_modulus_gpa and reuss_lower_bound_on_youngs_modulus_gpa that aren't known to be sound are left out.", "remarks": ["Cell 1 gave no response to a field. As VASP had left it, its gap in r²SCAN is under 0.25 eV on the spectrum's finer mesh, which is too narrow for a finite field, and its response is left out.", "Cell 2 gave no response to a field. As VASP had left it, its gap in r²SCAN is under 0.25 eV, which is too narrow for a finite field.", "HSE06's highest filled and lowest empty levels at Γ may be a defect's.", "HSE06's shift is how much further apart it puts the six levels on each side of the gap, on average, than r²SCAN does.", "Tauc's line is fitted to the cells' mean r²SCAN spectrum of independent electrons, raised by HSE06's shift, where α is 100,000 to 400,000 cm⁻¹.", "The cells that have a spectrum have a mean density of 5.071 g/cm³.", "These cells' mean spectrum absorbs at the index's wavelength (α is about 20,000 cm⁻¹, before any cap), so that figure is the real part.", "The index depends on the place and the shape of its cut. With a linear ramp from 0.2 eV below the cut to 0.2 eV above it, in place of the cap, it would be 3.964."]}, "run_times": ["melt and quench on a learned NEP in LAMMPS, and an anneal on PET-MAD-S 1.6, 6 runs (100 atoms): 1,067 to 1,243 s each on 4 vCPUs (AMD EPYC).", "r²SCAN+rVV10 relaxation in our DFT code, 6 runs (100 atoms): 72 to 342 s each on 8 vCPUs (AMD EPYC, Intel Xeon).", "r²SCAN optical spectrum and HSE06 levels in our DFT code, 6 runs (100 atoms): 110 to 144 s each on 16 vCPUs (AMD EPYC)."]}